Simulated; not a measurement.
{"series": "CH3NC(CH2)NCH2* → CH3NC(CH2)N* + CH2*, on the clean faces of conductors", "what_changes": "the face", "about": "These values are gathered from the members' own records, and the series may have further members that aren't given here. A pair of members is compared in the methods that have both. The methods disagree on it if two put it in opposite orders, each by more than any stated margin, and it's otherwise too close to tell if one is within that margin. Signs are counted likewise. A percentage is null where the mean size is within the margin. Agreement between methods doesn't show that they're right.", "quantities": [{"quantity": "the reaction's energy, in eV", "methods_and_checks": ["Plane-wave PAW DFT. rev-vdW-DF2 made the structures and vibrations, from starts that learned potentials proposed, and r²SCAN+rVV10, optB88-vdW and RPBE are single points on those structures. optB88-vdW is close kin to rev-vdW-DF2, so their agreement shows little, and RPBE has no dispersion, so it binds large fragments too weakly. A star marks what is adsorbed. Each fragment is alone in its cell on a clean face, where a film that grows is crowded and rough. Energies are electronic, with no zero-point energy unless they say so. Against 9 binding energies of H, O and small molecules on Ru, Rh and Ir, derived from measurements, the mean absolute error was 0.33 eV (29% of the mean size) in rev-vdW-DF2, 0.49 (43%) in r²SCAN+rVV10, 0.33 (29%) in optB88-vdW and 0.29 (25%) in RPBE. In rev-vdW-DF2, all of them were too strong. RPBE's error is mostly that of NH₃ and two alkanes, which it binds too weakly or not at all. In rev-vdW-DF2, 7 differences between them of over 0.2 eV (0.61 on average) were 25% off, and 100% had the right sign. So rev-vdW-DF2 missed our pass mark (0.2 eV and 25%, with differences under 50% off and 85% right in sign). Trends between faces are barely tested. No measured case had a halogen, a precursor or a large ligand, or was on Mo or a compound."], "members": [{"member": "NiSi₂(111)", "rev-vdW-DF2": 0.12, "r²SCAN+rVV10": 0.17, "optB88-vdW": 0.11, "RPBE": 0.2}, {"member": "η₂-CuAl(001)", "rev-vdW-DF2": -0.74, "r²SCAN+rVV10": -0.74, "optB88-vdW": -0.88, "RPBE": -0.8}, {"member": "θ-CuAl₂(101)", "rev-vdW-DF2": -0.27, "r²SCAN+rVV10": -0.31, "optB88-vdW": -0.32, "RPBE": -0.17}], "agreement": {"margin": 0.05, "all methods but RPBE": {"on_each_member's_sign": {"agree": 3, "disagree": 0}, "on_each_pair's_order": {"agree": 3, "disagree": 0}}, "all methods": {"on_each_member's_sign": {"agree": 3, "disagree": 0}, "on_each_pair's_order": {"agree": 3, "disagree": 0}}, "r²SCAN+rVV10 against rev-vdW-DF2": {"on_each_member's_sign": {"agree": 3, "disagree": 0}, "on_each_pair's_order": {"agree": 3, "disagree": 0}, "mean_difference": 0.00333, "mean_absolute_difference_as_percent_of_the_mean_size": 8.0, "mean_absolute_difference_in_changes_between_members_as_percent_of_their_mean_size": 10.5}, "optB88-vdW against rev-vdW-DF2": {"on_each_member's_sign": {"agree": 3, "disagree": 0}, "on_each_pair's_order": {"agree": 3, "disagree": 0}, "mean_difference": -0.0667, "mean_absolute_difference_as_percent_of_the_mean_size": 17.7, "mean_absolute_difference_in_changes_between_members_as_percent_of_their_mean_size": 15.1}, "RPBE against rev-vdW-DF2": {"on_each_member's_sign": {"agree": 3, "disagree": 0}, "on_each_pair's_order": {"agree": 3, "disagree": 0}, "mean_difference": 0.04, "mean_absolute_difference_as_percent_of_the_mean_size": 21.2, "mean_absolute_difference_in_changes_between_members_as_percent_of_their_mean_size": 18.6}}}, {"quantity": "the barrier, as the rise from the reactants to the highest of them, the top and the products, in eV", "methods_and_checks": ["Plane-wave PAW DFT. rev-vdW-DF2 made the structures and vibrations, from starts that learned potentials proposed, and r²SCAN+rVV10, optB88-vdW and RPBE are single points on those structures. optB88-vdW is close kin to rev-vdW-DF2, so their agreement shows little, and RPBE has no dispersion, so it binds large fragments too weakly. A star marks what is adsorbed. Each fragment is alone in its cell on a clean face, where a film that grows is crowded and rough. Energies are electronic, with no zero-point energy unless they say so. Against 15 barriers of small molecules on Ru, Rh, Ir and NiAl, derived from measurements (three are those of functionals that match molecular beams, one of them RPBE), the mean absolute error was 0.41 eV (46% of the mean size) in rev-vdW-DF2, 0.50 (55%) in r²SCAN+rVV10, 0.35 (39%) in optB88-vdW and 0.16 (18%) in RPBE. On average rev-vdW-DF2 put the 7 from the gas 0.56 eV (77%) too low, the 5 splittings on the surface 0.29 eV (31%) too low and the 3 recombinations 0.28 eV (22%) too high. In rev-vdW-DF2, 29 differences between them of over 0.2 eV (0.87 on average) were 58% off, and 86% had the right sign. So rev-vdW-DF2 missed our pass mark (0.2 eV and 25%, with differences under 50% off and 85% right in sign). RPBE met it. Trends between faces are barely tested. No measured case had a halogen, a precursor or a large ligand, or was on Mo or a silicide."], "members": [{"member": "NiSi₂(111)", "rev-vdW-DF2": 1.03, "r²SCAN+rVV10": 1.12, "optB88-vdW": 1.06, "RPBE": 1.2}, {"member": "η₂-CuAl(001)", "rev-vdW-DF2": 1.52, "r²SCAN+rVV10": 1.52, "optB88-vdW": 1.46, "RPBE": 1.51}, {"member": "θ-CuAl₂(101)", "note": "The minimum just after the top lies 0.23 eV below the products apart, so the way back from there is that much higher.", "rev-vdW-DF2": 1.3, "r²SCAN+rVV10": 1.24, "optB88-vdW": 1.26, "RPBE": 1.24}], "agreement": {"margin": 0.05, "all methods but RPBE": {"on_each_member's_sign": {"agree": 3, "disagree": 0}, "on_each_pair's_order": {"agree": 3, "disagree": 0}}, "all methods": {"on_each_member's_sign": {"agree": 3, "disagree": 0}, "on_each_pair's_order": {"agree": 2, "disagree": 0, "too_close_to_tell": 1}}, "r²SCAN+rVV10 against rev-vdW-DF2": {"on_each_member's_sign": {"agree": 3, "disagree": 0}, "on_each_pair's_order": {"agree": 3, "disagree": 0}, "mean_difference": 0.01, "mean_absolute_difference_as_percent_of_the_mean_size": 3.9, "mean_absolute_difference_in_changes_between_members_as_percent_of_their_mean_size": 30.6}, "optB88-vdW against rev-vdW-DF2": {"on_each_member's_sign": {"agree": 3, "disagree": 0}, "on_each_pair's_order": {"agree": 3, "disagree": 0}, "mean_difference": -0.0233, "mean_absolute_difference_as_percent_of_the_mean_size": 3.4, "mean_absolute_difference_in_changes_between_members_as_percent_of_their_mean_size": 18.4}, "RPBE against rev-vdW-DF2": {"on_each_member's_sign": {"agree": 3, "disagree": 0}, "on_each_pair's_order": {"agree": 2, "disagree": 0, "too_close_to_tell": 1}, "mean_difference": 0.0333, "mean_absolute_difference_as_percent_of_the_mean_size": 6.2, "mean_absolute_difference_in_changes_between_members_as_percent_of_their_mean_size": 46.9}}}]}